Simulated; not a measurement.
{"fragment": "Zr(C2H5)CpCl2", "formula": "ZrC7H10Cl2", "abbreviations": {"Cp": "cyclopentadienyl, C5H5"}, "face": "D0₂₃-ZrAl₃(110)", "about": "Part of a network of reactions for the thermal atomic layer deposition of ZrAl3 on itself. The slab was cut from the crystal at rev-vdW-DF2's lattice (a = 4.007, c = 17.296 Å), and is 8.6 Å thick, with its lowest 57% of atoms held and Al outermost. In rev-vdW-DF2 it had the lowest surface energy of 26 endings of 5 low-index faces that aren't polar, each in its smallest cell, at chemical potentials midway between those of the film's equilibria with its two neighbouring solids. In rev-vdW-DF2's tests of this slab with Cl, CO and an adatom, a finer k-mesh than the energies' moved an energy of adsorption by up to 0.03 eV (1.9%), a wider cell (where the site was the same) by 0.01 eV (0.7%), and more held layers by 0.05 eV (3.6%), where the percentages are of those energies' mean size. The film is taken to be this form of the crystal, though it may grow in another, or be amorphous.", "method": "Plane-wave PAW DFT. rev-vdW-DF2 made the structures and vibrations, from starts that learned potentials proposed, and r²SCAN+rVV10, optB88-vdW and RPBE are single points on those structures. optB88-vdW is close kin to rev-vdW-DF2, so their agreement shows little, and RPBE has no dispersion, so it binds large fragments too weakly. A star marks what is adsorbed. Each fragment is alone in its cell on a clean face, where a film that grows is crowded and rough. Energies are electronic, with no zero-point energy unless they say so. The slab is Al110Zr30, with its lowest 80 atoms held, in a cell of 2.45 nm² by 27.5 Å, with a dipole correction. Its k-mesh is 2×2 shifted for structures and 2×2 shifted for energies, which are extrapolated from a Gaussian smearing of 0.2 eV. Each energy had a search for lower electronic states. rev-vdW-DF2's also tested for a magnet, and the other methods have spin only where it found one. Free molecules and solids were relaxed in rev-vdW-DF2 too, in cells and meshes of their own, and each method has one cutoff for them and the slab. Atoms count as bonded within 1.22 times the sum of their covalent radii plus 0.1 Å, and hollows of different stacking aren't told apart. Wavenumbers are with the slab held still, so by the reduced mass the stretch of a bond to one of its atoms is too low, by up to about half where that atom is much the lighter.", "search": "The learned potential PET-MAD relaxed 112 starts, which were made by docking it at random sites. It then tried 96 changes to the lowest. Another learned potential relaxed 144 more starts. DFT relaxed 5 of the proposed structures.", "known_errors": ["Against 9 binding energies of H, O and small molecules on Ru, Rh and Ir, derived from measurements, the mean absolute error was 0.33 eV (29% of the mean size) in rev-vdW-DF2, 0.49 (43%) in r²SCAN+rVV10, 0.33 (29%) in optB88-vdW and 0.29 (25%) in RPBE. In rev-vdW-DF2, all of them were too strong. RPBE's error is mostly that of NH₃ and two alkanes, which it binds too weakly or not at all. In rev-vdW-DF2, 7 differences between them of over 0.2 eV (0.61 on average) were 25% off, and 100% had the right sign. So rev-vdW-DF2 missed our pass mark (0.2 eV and 25%, with differences under 50% off and 85% right in sign). Trends between faces are barely tested. No measured case had a halogen, a precursor or a large ligand, or was on Mo or a compound.", "In all 26 whole reactions that were checked against tabulated enthalpies (of metal halides, carbonyls and RuO₄), all four methods put the way from the gaseous precursor to the film too far uphill, by a mean 1.6 to 1.9 eV a molecule (47% to 57% of the mean size). Their spread doesn't show this error, and how it's shared among the steps is unknown.", "A random 75 early fragments were searched again, about three times as hard and from another seed. In rev-vdW-DF2 that found a state over 0.1 eV lower (3% of a mean formation energy) in 6 of them, by at most 0.8 eV. The larger ones among them had had about 50 to 65 starts on PET-MAD, where later ones have 112."], "first_starts_that_became_something_else_on_PET-MAD": {"ZrCpCl2* + C2H5*": 16, "Zr(C2H5)CpCl* + Cl*": 9, "ZrCpCl* + C2H5* + Cl*": 1, "Zr(cyclo[CCHCHCHCH])(C2H5)Cl2* + H*": 1}, "formation_energy_eV": {"reaction": "Zr(solid) + 7 CH4(g) + 2 HCl(g) → Zr(C2H5)CpCl2* + 10 H2(g)", "rev-vdW-DF2": 1.55, "r²SCAN+rVV10": 1.99, "optB88-vdW": 1.31, "RPBE": 4.22, "range": "2.91 eV, 128% of their mean size (0.68 eV without RPBE)", "signs": "agree"}, "in_rev-vdW-DF2": {"bonded": "Zr to 4 Al and 1 Zr; C to 1 Al; Cl to 1 Al (×2)", "bonds_to_the_slab_Å": {"Zr1–Al(s)": [3.02, 3.15, 3.29, 3.4], "Zr1–Zr(s)": [3.28], "C2–Al(s)": [2.06], "Cl19–Al(s)": [2.39], "Cl20–Al(s)": [2.34]}, "own_bonds_Å": {"C2–C5": 1.53, "Zr1–C9": 2.58, "Zr1–C11": 2.56, "C9–C11": 1.42, "Zr1–C13": 2.5, "C11–C13": 1.42, "Zr1–C15": 2.55, "C13–C15": 1.43, "Zr1–C17": 2.6, "C9–C17": 1.42, "C15–C17": 1.42, "Zr1–Cl19": 2.62, "Zr1–Cl20": 2.62}, "bader_charge_e": -1.17, "bader_charges_e": {"Zr1": 1.61, "C2": -0.66, "C5": 0.01, "C9": -0.14, "C11": -0.13, "C13": -0.19, "C15": -0.21, "C17": -0.1, "Cl19": -0.78, "Cl20": -0.79}, "work_function_eV": {"clean": 4.21, "with_it": 3.93}, "d_band_centre_of_the_bonded_atoms_when_clean_eV": 1.24, "largest_move_of_a_slab_atom_Å": 0.15, "poses_and_their_eV_above_it_on_the_structures_mesh": [["Zr to 4 Al and 1 Zr; C to 1 Al; Cl to 1 Al (×2)", 0.0], ["Zr to 4 Al and 1 Zr; C to 1 Al; Cl to 1 Al (×2)", 0.16], ["Zr to 4 Al and 1 Zr; Cl to 1 Al (×2)", 0.35], ["Zr to 2 Al and 1 Zr; Cl to 1 Al (×2)", 0.36]], "structure_Å": "Zr1 0.00 0.00 1.81; C2 0.47 2.84 2.17; H3 1.51 3.21 2.11; H4 0.58 2.04 2.93; C5 -0.46 3.93 2.72; H6 -0.22 4.18 3.77; H7 -1.52 3.63 2.68; H8 -0.36 4.86 2.13; C9 -0.82 -0.34 4.24; H10 -0.09 -0.53 5.02; C11 -1.29 0.93 3.81; H12 -1.01 1.88 4.25; C13 -2.20 0.74 2.74; H14 -2.75 1.52 2.21; C15 -2.34 -0.67 2.55; H16 -3.11 -1.16 1.95; C17 -1.49 -1.33 3.47; H18 -1.38 -2.40 3.57; Cl19 2.51 0.43 2.42; Cl20 0.91 -2.45 2.08; Zr(s) 0.37 0.00 -1.45; Al(s) 0.26 2.51 0.14; Al(s) 2.64 0.93 0.08; Al(s) 0.48 -2.69 -0.21; Al(s) -2.01 -1.18 -0.31"}, "notes_on_the_results": {"doubts": ["It is 0.16 eV higher in rev-vdW-DF2 in the lowest pose found with no bond past the usual limit."]}, "run_times": ["a search for a fragment's poses with the learned potential PET-MAD (160 atoms): 1,622 s on 16 vCPUs (Intel Xeon).", "relaxations with a learned potential, and not DFT (160 atoms): 28 s on one shared H100.", "rev-vdW-DF2 relaxation of a slab, 6 runs (140 to 160 atoms): 65 to 1,402 s each on 16 vCPUs (AMD EPYC, Intel Xeon).", "rev-vdW-DF2 single point on a slab, with a search for lower electronic states, 3 runs (140 to 160 atoms): 54 to 376 s each on 16 vCPUs (AMD EPYC).", "r²SCAN+rVV10 single point on a slab, with a search for lower electronic states, 2 runs (140 to 160 atoms): 318 to 370 s each on 16 vCPUs (Intel Xeon).", "optB88-vdW single point on a slab, with a search for lower electronic states, 2 runs (140 to 160 atoms): 87 to 216 s each on 16 vCPUs (Intel Xeon).", "RPBE single point on a slab, with a search for lower electronic states, 2 runs (140 to 160 atoms): 33 to 99 s each on 16 vCPUs (AMD EPYC, Intel Xeon).", "rev-vdW-DF2 force constants of an adsorbate by finite differences in the DFT code, 4 runs (160 atoms): 950 to 2,428 s each on 16 vCPUs (AMD EPYC, Intel Xeon)."]}